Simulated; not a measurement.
{"formula": "Ca3Pd4Al4", "space_group": "Immm", "property": "Bader charges", "method": {"name": "r²SCAN, with Bader's analysis of the density", "program": "our DFT code", "known_error": "In our tests on over 100 crystals, our DFT code's and VASP's mean charges of an element differed by 0.01 e in the median, and by about 0.3 e at most, in perchlorates, where our DFT code's match a calculation with all the electrons."}, "notes": ["Sites are numbered by element in the order of the structure's list, and are given only where an element's atoms differ by 0.05 e or more.", "A Bader charge is not an oxidation state: in a salt it's usually smaller, and in an alloy it also counts how the atoms share the space.", "Our own script averages the atoms' charges, and gives any maximum of the density on a bond between two like atoms of a non-metal or metalloid to those atoms.", "Electrons between the atoms, as in an electride, count as an atom's unless the density has a maximum there."], "values": {"mean_charges_e": {"Ca": 1.37, "Pd": -2.25, "Al": 1.22}, "charges_of_unlike_sites_e": {"Ca1": 1.41, "Ca2": 1.35, "Pd1": -1.75, "Pd2": -2.75}, "mean_basin_volumes_Å3": {"Ca": 13.5, "Pd": 31.6, "Al": 11.6}}, "structure": {"cell": {"a": 4.255, "b": 7.204, "c": 13.915}, "sites": [["Ca", "2a", 0, 0, 0], ["Ca", "4j", 0.5, 0, 0.3813], ["Pd", "4h", 0, 0.1986, 0.5], ["Pd", "4i", 0, 0, 0.217], ["Al", "8l", 0, 0.3066, 0.3214]], "relaxed_in": "r²SCAN", "starting_structure": "a calculated one from the Alexandria database"}, "ground_state": {"method": "r²SCAN", "program": "our DFT code", "energy_above_hull_meV_per_atom": 46, "magnetic_order": "none"}, "run_times": {"this_property": ["Our DFT code, r²SCAN single point with Bader charges (11 atoms, 432 k-points): 40 s on 4 vCPUs (AMD EPYC)."]}}